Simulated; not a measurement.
{"formula": "RbNa2PSe4", "space_group": "P-42_1c", "property": "orbital make-up of the electronic states", "method": {"name": "r²SCAN+rVV10, with Löwdin's projections of the states", "program": "our DFT code", "known_error": "In our tests on 61 crystals, our DFT code and VASP agreed within 0.05 eV on a centre and 1 point on a share nine times in ten, but another choice of orbitals often changes a share by 10 to 60% of itself, and typically moves a centre by 0.1 eV, or by 0.3 for an early metal's d and 0.7 for a metal's p."}, "notes": ["Our DFT code projects the states on free atoms' orbitals, made orthogonal by Löwdin's method, and our own script averages over energy, so counts and shares are approximate.", "A shell's centre is the mean energy of the middle 80% of its filled states, over all its element's atoms, and its marks are the means around their 10% and 90% points. Its count includes its share of the bonds, so a formally empty shell has one too.", "Energies are from the valence-band top, and states are counted down to −17 eV. A shell may have gaps between its marks, so its centre is a mean and needn't be a level. Weight in a distant band can pull a mark far out, and the centre too.", "The shares of the highest filled and the lowest empty state are means over any states that are degenerate with them. Those within 0.3 eV can differ, since a flatter band nearby can outweigh that state.", "These states are calculated without spin–orbit coupling, which would split Rb 4p and Se 4p.", "The remaining notes are on the crystal's structure and ground state.", "The gap in r²SCAN+rVV10 is typically 20 to 30% too narrow, by our tests."], "caution": "Some of these results are doubtful; see the notes after them.", "values": {"filled_shells": {"Rb 4p": {"electrons_per_atom": 6.0, "centre_eV": -10.39, "lower_mark_eV": -10.5, "upper_mark_eV": -10.3}, "P 3p": {"electrons_per_atom": 2.9, "centre_eV": null, "lower_mark_eV": null, "upper_mark_eV": -4.2}, "Se 4p": {"electrons_per_atom": 4.8, "centre_eV": -1.78, "lower_mark_eV": -5.0, "upper_mark_eV": -0.4}}, "shares_within_0.3_eV_of_the_valence_band_top_percent": {"Se 4p": 98, "the rest": 2}, "shares_within_0.3_eV_of_the_conduction_band_bottom_percent": {"Se 4p": 56, "P 3p": 1, "the rest": 43}, "shares_of_the_highest_filled_state_percent": {"Se 4p": 99, "the rest": 1}, "shares_of_the_lowest_empty_state_percent": {"Se 4p": 55, "the rest": 45}}, "structure": {"cell": {"a": 7.196, "c": 8.264}, "sites": [["Rb", "2a", 0, 0, 0], ["Na", "4d", 0, 0.5, 0.1121], ["P", "2b", 0, 0, 0.5], ["Se", "8e", 0.1518, 0.208, 0.3527]], "relaxed_in": "r²SCAN+rVV10", "starting_structure": "a calculated one, made by putting other elements into a structure from the Materials Project or the Crystallography Open Database and relaxing it with the learned potential PET-OMat"}, "ground_state": {"method": "r²SCAN+rVV10", "program": "our DFT code", "energy_above_hull_meV_per_atom": 0, "magnetic_order": "none"}, "notes_on_the_results": {"notes": ["Part of P 3p lies far down, among the s bands, which pull its lower mark down to −12.5 eV, and can pull its centre too, which comes out at −6.31 eV, so neither is given as a value.", "The highest energy at which Rb 4p holds most of the states is −10.18 eV, and the next band begins 1.55 eV above that.", "The rest of the states lies in shells that aren't named, such as most elements' outer s, or in no orbital, as between the atoms. At the conduction-band bottom it is so large that the named shells are a poor description. Most metals' empty p shells aren't projected on, so their neighbours' counts and shares take in part of that weight."]}, "run_times": {"this_property": ["Our DFT code, r²SCAN+rVV10 single point with density of states (16 atoms, 48 k-points, 448-point k-mesh for the density of states): 58 s on 16 vCPUs (Intel Xeon)."]}}